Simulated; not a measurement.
{"formula": "HfVTe4", "space_group": "C2/m", "property": "relaxed structure and formation energy", "method": {"name": "r²SCAN+rVV10", "program": "dft", "known_error": "On layered crystals in our tests, it missed measured formation enthalpies by 0.08 eV per atom and volumes by 1.9% on average. Its competing phases and elements may have used any of our builds. Put on one zero, their energies agreed within 0.13 meV per atom in nine of ten, but about one magnetic run in fifty ended in another state."}, "notes": ["A learned potential took the relaxation's first steps, and DFT finished it. No distortion of lower symmetry was looked for, except any that an order of spins or orbitals brings, so the crystal may be unstable against one.", "The values with spin–orbit coupling rest on a further run, with no atom moved and the spins started along c. All the others leave it out.", "The hull is built from a list of measured and predicted phases of these elements, in the same method. Most of those were relaxed by a learned potential and then loosely by DFT, which in a few left the potential's cell as it was.", "In our tests the cohesive energies of 22 transition metals missed by 0.4 eV per atom on average, and a compound carries its elements' errors in proportion.", "The states at the Fermi level are averaged over about 0.1 eV.", "A label such as Te1 counts that element's sites, in the structure's order.", "The formation energy is relative to hcp Hf, bcc V and trigonal Te.", "Our list of phases has no other structure of this formula, so none was compared.", "r²SCAN+rVV10 can give a metal moments that are too large, or that the real one lacks, and can choose the wrong order."], "caution": "Some of these results are doubtful; see the notes after them.", "structure": {"cell": {"a": 15.016, "b": 3.811, "c": 6.654, "beta": 116.52}, "sites": [["Hf", "2a", 0, 0, 0], ["V", "2d", 0, 0.5, 0.5], ["Te", "4i", 0.1267, 0, 0.7833], ["Te", "4i", 0.369, 0, 0.6937]], "relaxed_in": "r²SCAN+rVV10", "before_relaxation": {"source": "a guess, made by putting other elements into a structure that a learned potential had relaxed, and scaling its cell", "space_group": "C2/m", "cell": {"a": 15.714, "b": 3.74, "c": 6.516, "beta": 114.36}, "sites": [["Hf", "2a", 0, 0, 0], ["V", "2d", 0, 0.5, 0.5], ["Te", "4i", 0.1256, 0, 0.7854], ["Te", "4i", 0.3724, 0, 0.6999]]}}, "values": {"formation_energy_eV_per_atom": -0.693, "energy_above_hull_meV_per_atom": 71, "cohesive_energy_eV_per_atom": 4.3, "band_gap_eV": 0.0, "states_at_fermi_level_per_eV_per_atom": 0.4, "unenhanced_sommerfeld_coefficient_mJ_per_K2_per_mol_of_atoms": 0.94, "density_g_per_cm3": 7.21, "volume_Å3_per_atom": 28.4, "magnetic_order": "antiferromagnetic", "kind_of_order_is_decided_in_this_method": false, "net_moment_μB_per_formula_unit": 0.0, "formation_energy_with_spin_orbit_eV_per_atom": -0.696, "band_gap_with_spin_orbit_eV": 0.0, "states_at_fermi_level_with_spin_orbit_per_eV_per_atom": 0.41, "dimensions_of_bonding": 2, "is_polar": false, "nearest_neighbours_Å": {"V–Te": 2.76, "Hf–Te": 2.84}, "neighbours": {"Hf": "6 Te (4 at 2.84 and 2 at 2.85 Å) [HfTe₆ octahedron, angles 84 to 96°]", "V": "6 Te (4 at 2.76 and 2 at 2.79 Å) [VTe₆ octahedron, angles 84 to 96°]", "Te1": "2 V at 2.76 Å and 1 Hf at 2.85 Å", "Te2": "1 V at 2.79 Å and 2 Hf at 2.84 Å"}, "shortest_distances_of_other_pairs_Å": {"Hf–Hf": 3.81, "V–V": 3.81, "Hf–V": 3.83}, "lowest_mixture_of_other_formulas": [{"formula": "HfTe2", "space_group": "P-3m1", "share_of_atoms": 0.5, "formation_energy_eV_per_atom": -0.981, "structure_is_from": "the Materials Project"}, {"formula": "VTe2", "space_group": "Pa-3", "share_of_atoms": 0.5, "formation_energy_eV_per_atom": -0.547, "structure_is_by_analogy": true}], "energy_above_that_mixture_meV_per_atom": 71}, "notes_on_the_results": {"notes": ["Through its 6 Te, Hf shares edges with 2 Hf and 4 V. Through its 6 Te, V shares edges with 4 Hf and 2 V.", "The strongest bonds, judged by their lengths, form layers, and the shortest contact between those is Te–Te at 3.85 Å.", "The magnetic order is undecided, since the lowest states are too close to rank with confidence."]}, "run_times": {"relaxation_and_ground_state": ["The learned potential PET-OMat, first guess at the structure, which DFT may not use (6 atoms): 9 s on 4 vCPUs (AMD EPYC).", "r²SCAN+rVV10 single point, 2 runs (6 atoms): 10 s (48 k-points, spin-polarised) and 11 s (240 k-points, light settings) on 4 vCPUs (AMD EPYC).", "r²SCAN+rVV10 single point, 9 runs (spin-polarised, light settings): from 9 s (6 atoms, 240 k-points) to 43 s (12 atoms, 120 k-points) on 16 vCPUs (AMD EPYC), summing to 2.9 min.", "r²SCAN+rVV10 relaxation, 7 runs (spin-polarised): from 20 s (6 atoms, 240 k-points, 6 steps) to 1.7 min (24 atoms, 128 k-points, 4 steps) on 16 vCPUs (AMD EPYC), summing to 5.7 min.", "r²SCAN+rVV10 single point with band energies (12 atoms, 256 k-points, bands at 200 k-points, spin-polarised): 31 s on 16 vCPUs (AMD EPYC).", "r²SCAN+rVV10 single point with density of states (12 atoms, 70 k-points, 560-point k-mesh for the density of states, spin-polarised): 31 s on 16 vCPUs (AMD EPYC).", "r²SCAN+rVV10+SOC single point with density of states (12 atoms, 70 k-points, 560-point k-mesh for the density of states): 2.1 min on 16 vCPUs (AMD EPYC).", "Together these used 3.1 vCPU-hours."]}}